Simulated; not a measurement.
{"formula": "PrPS4", "space_group": "I4_1/acd", "property": "surface energy and band edges", "of": {"face": "(1 1 2)", "terminations": ["S, with S at 0.30 Å and S at 1.11 Å beneath it as cut", "S, with S at 0.36 Å and S at 1.18 Å beneath it as cut"]}, "method": {"name": "r²SCAN on a slab", "program": "our DFT code"}, "notes": ["The cut isn't flat, but goes round some atoms.", "The cut breaks 8.2 Pr–S (2.93 to 3.08 Å) bonds per nm², for the two new faces together.", "The slab's two sides differ, so its energy and stress are their means, and any pair of numbers is in the order of the terminations.", "The slab is bare and stoichiometric. A learned potential (PET-OMat) chose its cut and starting positions, from which r²SCAN relaxed it, with its middle held.", "The remaining notes are on the crystal's structure and ground state.", "Pr is calculated as trivalent, with its 4f electrons held in the core, so their moment and levels are left out. Its PAW file is pslibrary's, regenerated with an added f projector that was set by agreement with VASP.", "The gap in r²SCAN is usually too narrow, but the 4f levels that are left out, above all Pr's and Tb's, can really lie inside a wide gap, and make the real one narrower still."], "caution": "Some of these results are doubtful; see the notes after them.", "structure": {"origin_choice": 2, "cell": {"a": 11.015, "c": 19.542}, "sites": [["Pr", "8a", 0, 0.25, 0.375], ["Pr", "8b", 0, 0.25, 0.125], ["P", "16e", 0.0374, 0, 0.25], ["S", "32g", 0.0671, 0.0017, 0.8362], ["S", "32g", 0.0936, 0.1131, 0.0017]], "relaxed_in": "r²SCAN", "starting_structure": "a measured one from the Crystallography Open Database", "slab": {"atoms": 144, "thickness_A": 18.3, "surface_cell": {"a": 12.5, "b": 15.58, "gamma": 90.0}}}, "values": {"mean_surface_energy_J_per_m2": null, "ionisation_energy_eV": null, "electron_affinity_eV": null}, "ground_state": {"method": "r²SCAN", "program": "our DFT code", "energy_above_hull_meV_per_atom": 0, "magnetic_order_without_4f_moments": "none"}, "notes_on_the_results": {"notes": ["More than 3.5 Å below the face, neighbouring atoms move 0.5 Å against each other as the slab relaxes, so it may no longer be a piece of this crystal. So its figures are unreliable, and none is given as a value.", "The remaining notes are on the crystal's structure and ground state.", "Learned potentials relaxed some other structures of this formula and put them higher, and DFT didn't calculate them, so one may still be lower."], "on_the_method": {"known_error": "None applies, since it gives no value."}}, "run_times": {"this_property": ["The learned potential PET-OMat, first guess at the structure, which DFT may not use (48 atoms): 8 s on 4 vCPUs (Intel Xeon).", "The learned potential PET-OMat, screening and relaxations of candidate slabs, 5 runs: from 12 s (at most 128 atoms) to 6.7 min (at most 200 atoms, 6 faces) on 16 vCPUs, summing to 19 min.", "Our DFT code, r²SCAN relaxation in a fixed cell, 6 runs (cell with vacuum): from 53 s (96 atoms, 4 k-points, 5 steps) to 4.7 min (240 atoms, 2 k-points, 6 steps) on 16 vCPUs (AMD EPYC), summing to 14 min.", "Our DFT code, r²SCAN single point, 10 runs: from 18 s (48 atoms, 14 k-points) to 2.0 min (240 atoms, 2 k-points, cell with vacuum) on 16 vCPUs (AMD EPYC), summing to 11 min.", "Our DFT code, r²SCAN single point, 2 runs (48 atoms): 17 s (12 k-points) and 38 s (16 k-points) on 4 vCPUs (AMD EPYC).", "Our DFT code, r²SCAN single point with band energies, 3 runs (cell with vacuum): from 3.0 min (144 atoms, 4 k-points, bands at 14 k-points) to 7.9 min (240 atoms, 2 k-points, bands at 10 k-points) on 16 vCPUs (AMD EPYC), summing to 17 min.", "Our DFT code, r²SCAN single point with band energies (48 atoms, 2×2×2 k-mesh, bands at 1 k-point): 24 s on 4 vCPUs (AMD EPYC).", "Our DFT code, HSE06 single point with band energies (48 atoms, 9 k-points, bands at 3 k-points): 6.1 min on 32 vCPUs (AMD EPYC).", "Our DFT code, HSE06 single point, 2 runs (cell with vacuum): 42 min (144 atoms, 1 k-point) and 50 min (96 atoms, 2 k-points) on 32 vCPUs (AMD EPYC).", "Together these used 69 vCPU-hours.", "These runs were for 3 cuts of its faces together."]}}